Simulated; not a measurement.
{"formula": "Ba2Sr2CaTi5O15", "space_group": "Pm", "property": "band gap under pressure", "method": {"name": "r²SCAN, from cells of slightly less and more volume with the shape and atoms relaxed, at 0 K", "program": "dft", "known_error": "In our tests of r²SCAN on nine mostly stiff crystals without moments, the gap's dE/d ln V was on average 1.0 eV from the measured one and its dE/dP 7 meV per GPa, though a soft crystal's error per GPa can be many times that."}, "notes": ["The remaining notes are on the crystal's structure and ground state.", "The gap in r²SCAN is typically 20 to 30% too narrow, by our tests."], "caution": "Some of these results are doubtful; see the notes after them.", "values": {"gap_slope_with_pressure_meV_per_GPa": null, "gap_slope_with_log_volume_eV": null, "least_direct_gap_slope_with_log_volume_eV": null, "hydrostatic_bulk_modulus_GPa": null}, "structure": {"cell": {"a": 8.803, "b": 3.916, "c": 8.921, "beta": 88.94}, "sites": [["Ba", "1a", 0, 0, 0], ["Ba", "1a", 0.2025, 0, 0.3991], ["Sr", "1a", 0.3994, 0, 0.7926], ["Sr", "1a", 0.599, 0, 0.19], ["Ca", "1a", 0.7883, 0, 0.5757], ["Ti", "1b", 0.0929, 0.5, 0.6942], ["Ti", "1b", 0.3037, 0.5, 0.089], ["Ti", "1b", 0.5015, 0.5, 0.4948], ["Ti", "1b", 0.6967, 0.5, 0.8871], ["Ti", "1b", 0.8947, 0.5, 0.2972], ["O", "1a", 0.1094, 0, 0.7061], ["O", "1a", 0.3115, 0, 0.1036], ["O", "1a", 0.517, 0, 0.5089], ["O", "1a", 0.7003, 0, 0.9046], ["O", "1a", 0.8968, 0, 0.3156], ["O", "1b", 0.1037, 0.5, 0.2057], ["O", "1b", 0.212, 0.5, 0.9056], ["O", "1b", 0.3102, 0.5, 0.6056], ["O", "1b", 0.419, 0.5, 0.3048], ["O", "1b", 0.5052, 0.5, 1.0025], ["O", "1b", 0.6074, 0.5, 0.7058], ["O", "1b", 0.7124, 0.5, 0.4205], ["O", "1b", 0.7968, 0.5, 0.1163], ["O", "1b", 0.9047, 0.5, 0.8061], ["O", "1b", 1.0014, 0.5, 0.5123]], "relaxed_in": "r²SCAN", "starting_structure": "a calculated one from the Materials Project"}, "ground_state": {"method": "r²SCAN", "program": "dft", "energy_above_hull_meV_per_atom": 17, "band_gap_eV": 2.34, "magnetic_order": "none"}, "notes_on_the_results": {"notes": ["Under pressure the cell's shape doesn't follow smoothly, so the numbers that follow may be far off, and don't count as results. With 2% less and more volume (steps of 0.02 in ln V), and the shape and atoms relaxed, the pressure changes by +2.84 and −2.32 GPa, which is a bulk modulus of 129 GPa. Each 1% of volume changes a by 0.29%, b by 0.12% and c by 0.60%, and the angles too. The r²SCAN gap changes by −4 meV when squeezed and by +21 meV when stretched. Those make no single slope. The squeezed side alone gives a dE/d ln V of 0.21 eV and the stretched side 1.06, and neither counts as a result. The least direct gap changes by −51 meV when squeezed and by +64 meV when stretched. Those make no single slope. The squeezed side alone gives a dE/d ln V of 2.53 eV and the stretched side 3.19, and neither counts as a result."]}, "run_times": {"this_property": ["r²SCAN relaxation in a fixed cell, 9 runs (25 atoms, 126 k-points): from 47 s (5 steps) to 79 s (8 steps) on 16 vCPUs (AMD EPYC), summing to 10 min.", "r²SCAN single point with band energies, 3 runs (25 atoms, 36 k-points, bands at 46 k-points): 15 to 22 s each on 16 vCPUs (AMD EPYC), summing to 53 s.", "Together these used 3.0 vCPU-hours."]}}